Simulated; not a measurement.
{"material": "amorphous Hf₇₃Al₂₇ oxynitride with 17% N", "nominal_atomic_percent": {"Al": 9.93, "Hf": 26.85, "N": 10.75, "O": 52.47}, "how_its_cells_were_made": "The learned potential PET-MAD-S 1.6 cooled 6 melts of about 100 atoms (starting temperature 4200 to 4500 K) at 92 to 99 K/ps, with its pressure corrected to DFT's, to 45% of their starting temperature, and then to 300 K in a few ps. VASP, in r²SCAN+rVV10 without spin, then relaxed each glass's atoms and volume at 0 K. Springs kept the hot anions from pairing. So fast a quench leaves more disorder than a real glass has, and the composition may really crystallise or unmix.", "cell": "Number 6 of 6. One cell's values scatter about the glass's.", "atoms_in_the_cell": {"Al": 11, "Hf": 27, "N": 11, "O": 54}, "structure": {"method": "A learned potential's quench, last relaxed in r²SCAN+rVV10 by our DFT code.", "cubic_cell_side_angstrom": 10.644, "positions_angstrom": {"Al": [[4.35, 1.93, 10.02], [8.68, 3.44, 1.8], [1.92, 1.84, 7.89], [0.94, 2.31, 0.23], [6.53, 0.59, 5.98], [0.1, 9.72, 2.67], [1.38, 6.84, 6.42], [9.48, 6.93, 10.1], [8.72, 2.45, 7.28], [8.3, 4.27, 9.8], [7.87, 9.33, 3.55]], "Hf": [[2.81, 8.72, 4.37], [6.0, 1.02, 2.61], [2.69, 10.37, 1.57], [1.16, 2.02, 3.25], [9.29, 6.92, 4.43], [6.9, 6.59, 1.91], [7.99, 9.34, 7.75], [3.49, 4.76, 4.21], [4.02, 9.76, 7.37], [6.56, 3.96, 4.38], [5.52, 6.42, 9.22], [7.77, 9.07, 0.26], [3.27, 6.63, 1.56], [5.58, 3.25, 7.39], [6.03, 7.46, 5.59], [7.46, 1.32, 9.75], [8.99, 1.65, 4.59], [4.87, 9.38, 10.58], [0.25, 10.08, 9.54], [2.76, 4.47, 9.02], [0.61, 4.07, 5.76], [2.22, 7.67, 9.57], [3.69, 1.54, 5.15], [0.55, 5.01, 1.56], [5.68, 3.78, 1.14], [0.52, 10.37, 6.03], [8.46, 5.72, 7.11]], "N": [[2.25, 3.0, 4.62], [7.29, 2.49, 5.79], [5.24, 3.01, 3.03], [3.08, 8.5, 0.62], [6.55, 10.05, 9.55], [4.17, 8.45, 5.88], [1.22, 8.46, 5.57], [2.35, 0.57, 6.58], [0.01, 0.43, 3.98], [7.09, 7.68, 3.71], [6.04, 7.81, 0.51]], "O": [[8.9, 2.67, 9.05], [0.18, 8.06, 9.8], [9.51, 8.69, 3.36], [4.94, 1.02, 6.86], [10.03, 9.83, 7.64], [9.48, 3.97, 6.74], [1.36, 6.49, 0.63], [3.57, 0.36, 10.26], [9.27, 5.6, 8.99], [10.41, 6.12, 6.08], [7.95, 5.46, 5.1], [10.08, 1.56, 6.39], [4.07, 3.59, 0.0], [2.14, 5.52, 5.48], [7.23, 4.27, 7.96], [10.46, 2.77, 1.62], [4.61, 4.89, 8.13], [1.36, 3.94, 10.41], [3.63, 6.1, 10.11], [2.05, 9.42, 8.55], [8.32, 8.0, 9.2], [2.4, 4.82, 2.45], [1.64, 8.93, 2.71], [2.77, 0.36, 3.69], [5.34, 5.62, 4.84], [2.12, 1.73, 1.44], [7.94, 2.18, 2.94], [10.32, 5.83, 3.19], [7.62, 3.01, 0.43], [3.42, 2.5, 8.55], [6.74, 5.28, 10.42], [7.49, 10.18, 2.05], [9.01, 10.59, 10.14], [8.67, 7.34, 1.02], [4.69, 10.2, 1.95], [5.84, 2.22, 9.03], [5.04, 5.62, 1.91], [9.36, 4.8, 0.67], [4.39, 8.26, 8.82], [1.48, 3.52, 7.48], [6.29, 9.48, 6.64], [10.28, 3.19, 4.13], [3.39, 7.01, 3.54], [8.4, 7.82, 6.27], [7.77, 0.81, 7.63], [7.44, 4.64, 2.52], [5.66, 1.61, 0.7], [4.63, 3.38, 5.58], [1.92, 6.29, 8.05], [7.92, 10.53, 4.86], [6.48, 6.74, 7.46], [0.96, 1.37, 9.35], [0.49, 10.34, 1.0], [5.42, 0.55, 4.47]]}}, "density": {"method": "The volume that VASP's r²SCAN+rVV10 gave after the learned potential's quench.", "known_error": "It was 4% from the measured density (root mean square) in 45 oxide glasses and dense films.", "g_per_cm3": 8.45}, "thermal_conductivity": {"method": "Calculated by the harmonic theory of Allen and Feldman, in r²SCAN+rVV10 without spin, by our plane-wave PAW DFT code. That relaxed the cell's atoms again at its volume, to 0.003 eV/Å, and found its force constants by perturbation theory, at 500 eV and Γ. They were interpolated to 4×4×4 wavevectors, with the long-ranged forces of the Born charges. A mode's diffusivity sums its couplings to the others by the heat flux, and we gave that sum's delta function a Gaussian's standard deviation of 1.2 meV, which is four spacings of the lower half of the modes. The modes have Bose–Einstein statistics, and the structure is frozen at every temperature. Anharmonicity, the long free paths of sound waves, any electrons' heat and a film's interfaces are left out.", "known_error": "It usually reads low, and it failed its check on films. For about 55 bulk oxide glasses at room temperature, it gave a median 0.8 of the measured value, and 0.65 to 1.1 for eight in ten. About a quarter of those were measured as diffusivities, which we multiplied by our own heat capacities. For 19 oxide and nitride films the median was 0.8 too, but that range was 0.5 to 1.6, and it predicted the changes between one laboratory's films no better than assuming none. In–Zn and In–Ga–Zn oxides read 0.45 to 0.75, and no oxide of Hf or Zr could be checked. Other temperatures are nearly unchecked, and the cold values can be much lower still, as Si₃N₄'s was at 100 K.", "at_300_k_w_per_m_k": 0.87, "along_x_y_and_z_at_300_k_w_per_m_k": [0.876, 0.882, 0.853], "by_temperature_w_per_m_k": {"100 K": 0.394, "150 K": 0.559, "200 K": 0.692, "250 K": 0.795, "300 K": 0.87, "400 K": 0.968, "500 K": 1.02, "600 K": 1.06}}, "dielectric_response": {"method": "Perturbation theory in r²SCAN+rVV10 by our DFT code, on a shifted 2×2×2 mesh, with the ions' part from the harmonic modes at Γ. One soft mode can dominate that part in a cell.", "known_error": "These weren't themselves checked against measurements. In 356 oxide cells both constants were a median 2% above those of a method in VASP, whose static constant erred by about 25% against measured oxides. That one was 1.6 to 1.8 times too high for five of nine films with much La or Zr, and only 0.4 to 0.6 of the four highest measured constants, those of Nb₂O₅, SrTa₂O₆, LaLuO₃ and a bismuth borate.", "electronic_dielectric_constant": 4.63, "static_dielectric_constant": 22.7, "mean_born_charges_e": {"Al": 3.07, "Hf": 4.88, "N": -3.0, "O": -2.46}}, "run_times": ["r²SCAN+rVV10 relaxation, perturbation theory with a field and Allen–Feldman sums in our DFT code (103 atoms): 783 s on 16 vCPUs (AMD EPYC)."]}